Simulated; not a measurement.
{"formula": "Ce2PoO6", "space_group": "P-3m1", "property": "relaxed structure and formation energy", "method": {"name": "r²SCAN", "program": "our DFT code", "known_error": "On oxides and halides in our tests, it missed measured formation enthalpies by 0.07 eV per atom and volumes by 1% on average."}, "notes": ["A learned potential took the relaxation's first steps, and DFT finished it. No distortion of lower symmetry was looked for, except any that an order of spins or orbitals brings, so the crystal may be unstable against one.", "The values with spin–orbit coupling rest on a further run, with no atom moved. All the others leave it out. In our tests on six compounds, our DFT code and VASP differed by 0.01 eV per atom on average in the coupling's effect on the formation energy.", "The hull is built from a list of measured and predicted phases of these elements, in the same method. Most of those were relaxed by a learned potential and then loosely by DFT, which in a few left the potential's cell as it was.", "Without spin–orbit coupling, which lowers free atoms of Tl, Pb, Bi and Po, the cohesive energy is too high.", "The density takes Po's mass number as 209.", "A label such as O1 counts that element's sites, in the structure's order.", "Nearly all the compounds of Po from which the hull is built are copies of like elements' compounds, so a missing competing phase is likelier than usual.", "Polonium has no stable isotope, so this crystal is radioactive.", "With spin–orbit coupling a gap in r²SCAN is usually too narrow, so it needn't be nearer the real one than the gap without."], "caution": "Some of these results are doubtful; see the notes after them.", "values": {"formation_energy_eV_per_atom": -2.819, "energy_above_hull_meV_per_atom": 23, "cohesive_energy_eV_per_atom": 5.84, "band_gap_eV": 1.8, "gap_is_direct": true, "least_direct_gap_eV": 1.8, "density_g_per_cm3": 8.05, "volume_Å3_per_atom": 13.41, "magnetic_order": "none", "formation_energy_with_spin_orbit_eV_per_atom": -2.741, "band_gap_with_spin_orbit_eV": 1.69, "least_direct_gap_with_spin_orbit_eV": 1.69, "dimensions_of_bonding": 3, "is_polar": false, "nearest_neighbours_Å": {"Po–O": 2.34, "Ce–O": 2.35}, "neighbours": {"Ce": "8 O (1 at 2.35, 6 at 2.36 and 1 at 2.37 Å) [CeO₈ cube]", "Po": "8 O (2 at 2.34 and 6 at 2.35 Å) [PoO₈ cube]", "O1": "1 Po at 2.34 Å and 3 Ce at 2.36 Å", "O2": "3 Po at 2.35 Å and 1 Ce at 2.37 Å", "O3": "4 Ce (1 at 2.35 and 3 at 2.36 Å)"}, "shortest_distances_of_other_pairs_Å": {"Ce–Po": 3.84, "Ce–Ce": 3.84, "Po–Po": 3.85}, "lowest_mixture_of_other_formulas": [{"formula": "CeO2", "space_group": "Fm-3m", "share_of_atoms": 0.667, "formation_energy_eV_per_atom": -3.718, "structure_is_from": "the Materials Project"}, {"formula": "PoO2", "space_group": "Pbca", "share_of_atoms": 0.333, "formation_energy_eV_per_atom": -1.09, "structure_is_by_analogy": true}], "energy_above_that_mixture_meV_per_atom": 23}, "structure": {"cell": {"a": 3.85, "c": 9.405}, "sites": [["Ce", "2d", "1/3", "2/3", 0.3333], ["Po", "1a", 0, 0, 0], ["O", "2c", 0, 0, 0.2486], ["O", "2d", "1/3", "2/3", 0.0814], ["O", "2d", "1/3", "2/3", 0.5835]], "relaxed_in": "r²SCAN", "before_relaxation": {"source": "a guess, made by putting other elements into another crystal's structure, with its cell estimated from like compounds, by learned potentials and a fit to DFT's volumes", "space_group": "P-3m1", "cell": {"a": 3.86, "c": 9.437}, "sites": [["Ce", "2d", "1/3", "2/3", 0.3371], ["Po", "1a", 0, 0, 0], ["O", "2c", 0, 0, 0.2557], ["O", "2d", "1/3", "2/3", 0.0874], ["O", "2d", "1/3", "2/3", 0.5818]]}}, "notes_on_the_results": {"notes": ["Through its 8 O, Ce shares edges with 9 Ce and 3 Po. Through its 8 O, Po shares edges with 6 Ce and 6 Po.", "The formation energy is relative to fcc Ce, simple cubic Po and O₂ molecules.", "The PoO₂ in the mixture lies 73 meV per atom below a measured form, which is in space group Fm-3m (COD 1534201).", "Another structure of this formula, one built by analogy with a form of Ce₂ThO₆, in space group Immm, lies 6 meV per atom above the crystal.", "The relaxed crystal is itself among the listed phases, one built by analogy with a form of Ce₂ThO₆.", "No moments survive from a start with parallel spins.", "The band gap is direct, at M. The conduction bands are as low at L, to within 0.01 eV.", "Spin–orbit coupling narrows the gap in r²SCAN little, if at all. In our tests on such compounds of Pb, Bi or Po, that gap was typically 20 to 30% narrower than HSE06's, which may itself be too wide."]}, "run_times": {"relaxation_and_ground_state": ["The learned potential PET-MAD, first guess at the structure, which DFT may not use (9 atoms): 13 s on 4 vCPUs (AMD EPYC).", "Our DFT code, r²SCAN single point, 3 runs (9 atoms): from 9 s (75 k-points) to 29 s (400 k-points) on 4 vCPUs (Intel Xeon), summing to 66 s.", "Our DFT code, r²SCAN relaxation (9 atoms, 72 k-points, 9 steps): 43 s on 4 vCPUs (Intel Xeon).", "Our DFT code, r²SCAN single point with band energies, 2 runs (9 atoms, 72 k-points): 11 s (bands at 30 k-points) and 13 s (bands at 77 k-points) on 4 vCPUs (Intel Xeon).", "Our DFT code, r²SCAN+SOC single point with band energies (9 atoms, 75 k-points, bands at 10 k-points): 56 s on 4 vCPUs (Intel Xeon).", "Our DFT code, r²SCAN+SOC single point with band energies (9 atoms, 75 k-points, with a search for the band edges over many further k-points): 55 s on 16 vCPUs (Intel Xeon).", "Together these used 28 vCPU-minutes."]}}